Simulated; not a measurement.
{"formula": "AgBiO3", "space_group": "R-3", "property": "electric field gradients and quadrupole couplings", "method": {"name": "r²SCAN", "program": "dft", "known_error": "In our tests on 74 crystals, 83 quadrupole couplings of various elements lay typically 10% from the measured ones, and within 25% four times in five, though small ones can be far off."}, "notes": ["The gradients are for atoms at rest. Vzz is the tensor's principal value of largest size. A coupling is the size of eQVzz/h, for the isotope's tabulated quadrupole moment Q (Stone, IAEA, INDC(NDS)-0833, 2021, and for Bi arXiv:2503.19488). The gradients are calculated with harder PAW data than usual, which can change the gradients at elements other than Bi by about a tenth.", "Spin–orbit coupling is left out, which can move the gradients at and beside Bi. In our tests it moved some heavy elements' by next to nothing, and Bi's in Bi₂Se₃ by over half.", "The remaining notes are on the crystal's structure and ground state.", "r²SCAN puts Cu's and Ag's filled d levels too high, so such a compound's gap is typically 0.8 to 1.5 eV too narrow, and can close."], "caution": "Some of these results are doubtful; see the notes after them.", "structure": {"cell": {"a": 5.682, "c": 15.803}, "sites": [["Ag", "6c", 0, 0, 0.1319], ["Bi", "6c", 0, 0, 0.3425], ["O", "18f", 0.015, 0.3862, 0.925]], "relaxed_in": "r²SCAN", "starting_structure": "a measured one from the Crystallography Open Database"}, "values": {"sites": {"Ag": {"Vzz_1e21_V_per_m2": 2.16, "asymmetry": 0.0}, "Bi": {"Vzz_1e21_V_per_m2": 12.3, "asymmetry": 0.0, "Vzz_axis": "along c", "isotope": "209Bi", "quadrupole_coupling_size_MHz": 126, "highest_NQR_line_MHz": 21.0}, "O": {"Vzz_1e21_V_per_m2": -9.99, "asymmetry": 0.75, "isotope": "17O", "quadrupole_coupling_size_MHz": 6.19, "highest_NQR_line_MHz": 1.71}}}, "ground_state": {"method": "r²SCAN", "program": "dft", "energy_above_hull_meV_per_atom": 61, "magnetic_order": "none"}, "notes_on_the_results": {"notes": ["By Löwdin's projections, Bi's p orbital along the axis of Vzz holds 0.55 electrons, and the two across it 0.57 each on average. These counts move charge from anions to cations, so they compare only between sites with like neighbours, and to about 0.03 electron. In our tests an imbalance of under 0.2 electron followed the gradient poorly.", "At Ag and O, a coarser mesh of k-points may change the gradient by up to a quarter, or by 0.04 × 10²¹ V/m² where it is small."]}, "run_times": {"this_property": ["r²SCAN single point with electric field gradients, 2 runs (10 atoms, 800 eV cutoff): 24 s (11×11×11 k-mesh) and 73 s (2,700 k-points) on 16 vCPUs.", "r²SCAN single point (10 atoms, 9×9×9 k-mesh): 8 s on 16 vCPUs (AMD EPYC).", "Together these used 28 vCPU-minutes."]}}